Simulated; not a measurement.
{"title": "The residual resistivity of Ta (bcc) with W on sites of Ta, 6.0 for each 100 of all its sites", "composition, at.%": {"Ta": 94.0, "W": 6.0}, "the perfect crystal": "Ta (bcc), Im-3m (229)", "series": ["The residual resistivity of Ta (bcc) with W on sites of Ta", "The residual resistivity of Ta (bcc) with defects, about 6 for each 100 of all the crystal's sites", "The residual resistivity of metals with W on sites of the host, about 6 for each 100 of all the crystal's sites"], "method": "The Kubo–Greenwood formula, summed by our own script on the levels and velocities of plane-wave PAW DFT in VASP 6.6.1, in r²SCAN, PBEsol and LDA, all on structures that PBEsol relaxed at 400 eV on 2×2×2 k-points. Each method has one self-consistent run on each cell, on 8 other inequivalent k-points, at 400 eV, with a Gaussian smearing of 0.1 eV and the PBE PAW datasets Ta and W. The runs have no spin, and no moments were tried. A periodic cell conducts perfectly by itself, so each one's conductivity, as a mean over directions, was summed with an added scattering rate η of 0.1 to 0.5 eV (a Lorentzian's half width), and fitted to 1/(ρ + aη) + cη. The result is the cells' mean ρ, and the extrapolation is our own. The atoms are at rest, so it leaves out phonons, as well as grain boundaries, surfaces, spin–orbit coupling and localisation beyond the cell.", "structures found by": "Three supercells of different shapes each had 200 Ta sites. In each, 12 random Ta atoms were replaced by W. Each cell was shaken and relaxed on the learned potential PET-MAD, and PBEsol then relaxed its atoms and its cell. The disorder is frozen in, and wasn't annealed. We didn't calculate whether the crystal would hold so much, or would hold it in this form, so a real film may instead have other defects, clusters or a second phase.", "our tests": "We compared about 680 of our results with about 3 defects for each 100 sites, in PBEsol, with the dilute limit by another method and program, which they needn't match exactly. In hosts with ample carriers, about 530 defects with no spin gave a median of 0.99 times that limit, with four fifths between 0.78 and 1.22 times, and all between 0.3 and 2.5. Another 70 weak scatterers, whose limit is under 5 µΩ·cm, gave 0.8 to 2.3 times, and 34 that were run with spin 0.2 to 1.9. In semimetals and other hosts with few carriers, 46 gave 0.1 to 3.3 times. That leaves out the cases that we call unresolved and ten whose guests lay in another place, and no larger amount was compared. The functionals share these errors, so their spread is no bound on them.", "lab check": "This method narrowly passed its lab check on crystals. r²SCAN (or PBEsol, for three with moments) was off by a factor of 1.32 on average, where our limit for passing is 1.35, against the measured residual resistivities of 21 crystals with 2 to 26% of vacancies or solutes. It gave 0.6 to 1.3 times the measured value, but 3.5 times for one nitride whose perfect crystal is unstable. It put in the right order all ten pairs that differ only in amount, and whose measured values differ by over 20%. None had interstitials or exchanged atoms, and none was of NiAl, TiN, Ru, Mo, Rh or Ir.", "results": {"r²SCAN": {"the residual resistivity, in µΩ·cm": 3.0, "the same from each cell alone, µΩ·cm": [3.0, 2.8, 3.1], "the same from η of 0.2 to 0.6 eV, µΩ·cm": 3.3, "the same for the perfect crystal, which should give zero, µΩ·cm": 0.0, "states at the Fermi level, per eV and atom": 1.1, "the perfect crystal's states there": 1.2}, "PBEsol": {"the residual resistivity, in µΩ·cm": 3.1, "the same from each cell alone, µΩ·cm": [3.3, 3.1, 2.9], "the same from η of 0.2 to 0.6 eV, µΩ·cm": 3.4, "the same for the perfect crystal, which should give zero, µΩ·cm": 0.0, "states at the Fermi level, per eV and atom": 1.1, "the perfect crystal's states there": 1.3}, "LDA": {"the residual resistivity, in µΩ·cm": 3.2, "the same from each cell alone, µΩ·cm": [3.4, 3.3, 2.8], "the same from η of 0.2 to 0.6 eV, µΩ·cm": 3.5, "the same for the perfect crystal, which should give zero, µΩ·cm": 0.0, "states at the Fermi level, per eV and atom": 1.1, "the perfect crystal's states there": 1.3}}, "the methods' range, as % of their mean": 6, "the resistivity over the number of defects for each 100 of all the sites, µΩ·cm": {"r²SCAN": 0.5, "PBEsol": 0.52, "LDA": 0.53}, "each element's rough share of the states at the Fermi level within the atoms' spheres, in r²SCAN, %": {"Ta": 96, "W": 4}, "the relaxed cells, in PBEsol": {"density, g/cm³": 17.3, "the perfect crystal's density, g/cm³": 17.1, "swelling over the perfect crystal with as many sites, % by volume (unsure by 0.5 points or more)": -0.9, "the largest principal strain of any cell against the perfect crystal, at equal volumes, % (unsure by up to 2 points)": 0.3, "rms move of the atoms from their sites, Å": 0.03, "shortest and typical distance from an atom of the first element to the nearest of the second, Å": {"W–W": [2.76, 3.55], "W–Ta": [2.76, 2.77], "Ta–Ta": [2.79, 2.82]}}, "the first cell": {"vectors, Å": [[-3.257, -6.526, -13.042], [3.246, -13.06, 6.528], [-14.69, -1.648, 4.907]], "atoms, Å": [["Ta", -9.8, -19.6, -3.25], ["Ta", -8.18, -17.96, -4.89], ["Ta", -6.53, -16.33, -6.52], ["Ta", -6.52, -19.57, -3.27], ["Ta", -3.3, -16.34, -6.48], ["Ta", -1.66, -14.72, -8.18], ["Ta", -1.63, -17.95, -4.88], ["Ta", -14.7, -14.71, -4.88], ["Ta", -13.08, -13.05, -6.53], ["Ta", -14.7, -17.97, -1.61], ["Ta", -13.07, -16.33, -3.25], ["Ta", -11.43, -14.7, -4.88], ["Ta", -9.77, -13.09, -6.54], ["Ta", -8.15, -11.42, -8.15], ["Ta", -6.5, -9.82, -9.81], ["Ta", -4.89, -8.14, -11.41], ["Ta", -13.07, -19.6, 0.03], ["Ta", -11.43, -17.97, -1.61], ["Ta", -9.8, -16.33, -3.25], ["Ta", -8.16, -14.7, -4.87], ["Ta", -6.55, -13.09, -6.54], ["Ta", -4.9, -11.44, -8.13], ["Ta", -3.29, -9.82, -9.81], ["Ta", -8.17, -17.96, -1.64], ["Ta", -6.51, -16.35, -3.27], ["Ta", -4.9, -14.68, -4.89], ["Ta", -3.27, -13.07, -6.52], ["Ta", -1.64, -11.43, -8.16], ["Ta", -4.91, -17.96, -1.6], ["Ta", -3.28, -16.32, -3.25], ["Ta", -1.65, -14.7, -4.9], ["Ta", -0.04, -16.29, -3.23], ["Ta", -16.3, -9.83, -6.54], ["Ta", -14.68, -8.15, -8.14], ["Ta", -14.69, -11.43, -4.86], ["Ta", -13.08, -9.83, -6.53], ["Ta", -11.42, -8.17, -8.15], ["Ta", -14.7, -14.71, -1.62], ["Ta", -13.06, -13.07, -3.25], ["Ta", -11.42, -11.44, -4.88], ["Ta", -9.79, -9.8, -6.52], ["Ta", -8.15, -8.16, -8.15], ["Ta", -6.55, -6.5, -9.8], ["Ta", -13.07, -16.34, 0.03], ["Ta", -11.43, -14.71, -1.61], ["Ta", -9.8, -13.07, -3.24], ["Ta", -8.16, -11.43, -4.88], ["Ta", -6.53, -9.8, -6.52], ["Ta", -4.9, -8.16, -8.16], ["Ta", -3.26, -6.53, -9.79], ["Ta", -11.46, -17.97, 1.66], ["Ta", -9.78, -16.36, 0.05], ["Ta", -8.17, -14.71, -1.62], ["Ta", -6.53, -13.06, -3.24], ["Ta", -4.9, -11.44, -4.88], ["Ta", -3.27, -9.8, -6.51], ["Ta", -1.64, -8.16, -8.15], ["Ta", -6.56, -16.35, 0.04], ["Ta", -4.92, -14.7, -1.62], ["Ta", -3.25, -13.09, -3.22], ["Ta", -1.64, -11.43, -4.88], ["Ta", -3.25, -16.3, -0.01], ["Ta", -0.03, -13.08, -3.24], ["Ta", -0.04, -16.31, -0.01], ["Ta", -14.68, -8.17, -4.88], ["Ta", -13.03, -6.52, -6.49], ["Ta", -14.69, -11.44, -1.61], ["Ta", -13.05, -9.8, -3.24], ["Ta", -11.43, -8.19, -4.88], ["Ta", -9.81, -6.51, -6.49], ["Ta", -13.06, -13.07, 0.03], ["Ta", -11.41, -11.41, -1.59], ["Ta", -9.8, -9.8, -3.26], ["Ta", -8.16, -8.16, -4.88], ["Ta", -6.53, -6.53, -6.51], ["Ta", -4.9, -4.91, -8.15], ["Ta", -13.08, -16.31, 3.32], ["Ta", -11.44, -14.71, 1.66], ["Ta", -9.81, -13.08, 0.02], ["Ta", -8.19, -11.41, -1.59], ["Ta", -6.54, -9.79, -3.24], ["Ta", -4.9, -8.16, -4.88], ["Ta", -3.26, -6.53, -6.52], ["Ta", -9.78, -16.36, 3.27], ["Ta", -8.17, -14.69, 1.65], ["Ta", -6.54, -13.06, 0.02], ["Ta", -4.9, -11.43, -1.62], ["Ta", -3.26, -9.8, -3.24], ["Ta", -1.64, -8.16, -4.88], ["Ta", -6.57, -16.36, 3.26], ["Ta", -4.91, -14.7, 1.65], ["Ta", -3.26, -13.08, -0.01], ["Ta", -1.61, -11.44, -1.59], ["Ta", -14.69, -11.44, 1.66], ["Ta", -1.62, -14.67, 1.64], ["Ta", 1.6, -14.66, 1.62], ["Ta", -16.32, -6.54, -3.25], ["Ta", -14.69, -8.17, -1.61], ["Ta", -13.03, -6.52, -3.26], ["Ta", -13.08, -9.8, 0.03], ["Ta", -11.39, -8.17, -1.57], ["Ta", -9.82, -6.52, -3.28], ["Ta", -8.14, -4.9, -4.88], ["Ta", -13.08, -13.1, 3.31], ["Ta", -11.42, -11.42, 1.64], ["Ta", -8.21, -8.16, -1.58], ["Ta", -6.54, -6.54, -3.24], ["Ta", -4.89, -4.89, -4.88], ["Ta", -11.41, -14.68, 4.94], ["Ta", -9.81, -13.07, 3.26], ["Ta", -8.19, -11.4, 1.63], ["Ta", -6.52, -9.8, 0.02], ["Ta", -4.89, -8.16, -1.62], ["Ta", -3.24, -6.5, -3.22], ["Ta", -1.63, -4.89, -4.91], ["Ta", -9.81, -16.36, 6.55], ["Ta", -8.19, -14.68, 4.93], ["Ta", -6.54, -13.06, 3.27], ["Ta", -4.9, -11.43, 1.64], ["Ta", -3.26, -9.8, 0.01], ["Ta", -1.63, -8.17, -1.62], ["Ta", -4.91, -14.7, 4.91], ["Ta", -3.27, -13.06, 3.27], ["Ta", -1.6, -11.43, 1.64], ["Ta", 0.0, -9.78, -0.01], ["Ta", -1.64, -14.7, 4.91], ["Ta", -0.01, -13.08, 3.28], ["Ta", 1.57, -11.43, 1.64], ["Ta", -14.69, -4.9, -1.61], ["Ta", -14.71, -8.15, 1.68], ["Ta", -13.08, -6.55, 0.02], ["Ta", -11.4, -4.93, -1.58], ["Ta", -13.06, -9.8, 3.28], ["Ta", -11.4, -8.17, 1.62], ["Ta", -8.19, -4.93, -1.6], ["Ta", -6.52, -3.27, -3.25], ["Ta", -11.42, -11.47, 4.93], ["Ta", -9.8, -9.8, 3.29], ["Ta", -8.21, -8.17, 1.61], ["Ta", -6.52, -6.54, 0.01], ["Ta", -4.91, -4.9, -1.62], ["Ta", -3.24, -3.28, -3.23], ["Ta", -11.42, -14.69, 8.15], ["Ta", -8.2, -11.45, 4.92], ["Ta", -6.52, -9.78, 3.29], ["Ta", -4.89, -8.16, 1.62], ["Ta", -3.22, -6.5, 0.01], ["Ta", -8.2, -14.68, 8.15], ["Ta", -6.53, -13.07, 6.53], ["Ta", -4.9, -11.45, 4.9], ["Ta", -3.3, -9.78, 3.28], ["Ta", -1.61, -8.2, 1.66], ["Ta", -0.04, -6.49, 0.0], ["Ta", -3.25, -13.04, 6.55], ["Ta", -1.62, -11.41, 4.86], ["Ta", -0.04, -13.04, 6.55], ["Ta", 1.59, -11.4, 4.87], ["Ta", -14.71, -4.92, 1.67], ["Ta", -13.03, -6.52, 3.3], ["Ta", -11.41, -4.93, 1.61], ["Ta", -9.8, -3.26, 0.01], ["Ta", -13.1, -9.83, 6.56], ["Ta", -11.44, -8.19, 4.91], ["Ta", -9.82, -6.52, 3.31], ["Ta", -8.19, -4.94, 1.62], ["Ta", -6.53, -3.27, 0.01], ["Ta", -11.41, -11.47, 8.14], ["Ta", -9.81, -9.79, 6.54], ["Ta", -8.18, -8.17, 4.9], ["Ta", -6.52, -6.57, 3.28], ["Ta", -4.91, -4.91, 1.64], ["Ta", -3.23, -3.31, 0.01], ["Ta", -1.63, -1.61, -1.63], ["Ta", -9.82, -13.08, 9.82], ["Ta", -8.19, -11.46, 8.14], ["Ta", -6.52, -9.78, 6.5], ["Ta", -3.27, -6.54, 3.26], ["Ta", -0.05, -3.3, 0.0], ["Ta", -1.61, -8.19, 4.87], ["Ta", -0.03, -6.5, 3.23], ["Ta", -13.04, -3.31, 3.29], ["Ta", -13.03, -6.52, 6.51], ["Ta", -9.82, -3.3, 3.29], ["Ta", -8.16, -1.64, 1.64], ["Ta", -8.15, -4.91, 4.89], ["Ta", -6.53, -3.28, 3.26], ["Ta", -4.89, -1.66, 1.63], ["Ta", 3.24, -13.06, 6.52], ["W", -4.9, -17.95, -4.89], ["W", -8.17, -17.97, 1.66], ["W", -1.63, -14.68, -1.6], ["W", -0.02, -13.08, 0.0], ["W", -9.8, -9.81, 0.02], ["W", -9.8, -6.53, 0.02], ["W", -9.81, -13.08, 6.54], ["W", -1.63, -4.9, -1.63], ["W", -0.01, -9.79, 3.26], ["W", -4.9, -8.17, 4.9], ["W", -1.63, -4.9, 1.64], ["W", -11.44, -4.91, 4.9]]}, "run_times": ["relaxations with the learned potential PET-MAD, and not DFT, 4 runs (200 atoms): 21 to 104 s each on 4 vCPUs (AMD EPYC).", "PBEsol relaxation, in VASP, 8 runs (200 atoms): 259 to 1,434 s each on 32 vCPUs (AMD EPYC, Intel Xeon).", "r²SCAN single point with optical matrix elements, in VASP, 6 runs (200 atoms): 3,339 to 4,299 s each on 32 vCPUs (AMD EPYC, Intel Xeon).", "PBEsol single point with optical matrix elements, in VASP, 6 runs (200 atoms): 925 to 2,978 s each on 32 vCPUs (AMD EPYC, Intel Xeon).", "LDA single point with optical matrix elements, in VASP, 6 runs (200 atoms): 1,363 to 2,623 s each on 32 vCPUs (AMD EPYC, Intel Xeon)."]}